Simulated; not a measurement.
{"formula": "Pt6AuZn5", "space_group": "Immm", "property": "relaxed structure and formation energy", "method": {"name": "r²SCAN", "program": "our DFT code", "known_error": "On alloys and other crystals with few anions or none in our tests, it missed measured formation enthalpies by 0.05 eV per atom and volumes by 1.5% on average. Its competing phases and elements may have used any of our builds. Put on one zero, their energies agreed within 0.13 meV per atom in nine of ten, but about one magnetic run in fifty ended in another state."}, "notes": ["A learned potential took the relaxation's first steps, and DFT finished it. No distortion of lower symmetry was looked for, except any that an order of spins or orbitals brings, so the crystal may be unstable against one.", "The values with spin–orbit coupling rest on a further run, with no atom moved. All the others leave it out. In our tests on six compounds, our DFT code and VASP differed by 0.01 eV per atom on average in the coupling's effect on the formation energy.", "The hull is built from a list of measured and predicted phases of these elements, in the same method. Most of those were relaxed by a learned potential and then loosely by DFT, which in a few left the potential's cell as it was.", "In our tests the cohesive energies of 22 transition metals missed by 0.4 eV per atom on average, and a compound carries its elements' errors in proportion.", "The states at the Fermi level are averaged over about 0.1 eV.", "A label such as Pt1 counts that element's sites, in the structure's order.", "The formation energy is relative to fcc Pt, fcc Au and hcp Zn.", "Our list of phases has no other structure of this formula, so none was compared."], "values": {"formation_energy_eV_per_atom": -0.524, "energy_above_hull_meV_per_atom": 11, "cohesive_energy_eV_per_atom": 4.26, "band_gap_eV": 0.0, "states_at_fermi_level_per_eV_per_atom": 0.24, "unenhanced_sommerfeld_coefficient_mJ_per_K2_per_mol_of_atoms": 0.57, "density_g_per_cm3": 16.12, "volume_Å3_per_atom": 14.55, "magnetic_order": "none", "formation_energy_with_spin_orbit_eV_per_atom": -0.495, "band_gap_with_spin_orbit_eV": 0.0, "states_at_fermi_level_with_spin_orbit_per_eV_per_atom": 0.25, "dimensions_of_bonding": 3, "is_polar": false, "nearest_neighbours_Å": {"Pt–Zn": 2.6, "Au–Zn": 2.78}, "neighbours": {"Pt1": "6 Zn (2 at 2.60, 2 at 2.65 and 2 at 2.73 Å), 2 Au at 2.81 Å and 4 Pt at 2.88 Å", "Pt2": "7 Zn at 2.64 to 2.77 Å, 1 Au at 2.79 Å and 4 Pt (2 at 2.80 and 2 at 2.88 Å) [cuboctahedron]", "Au": "4 Zn at 2.78 Å and 8 Pt (4 at 2.79 and 4 at 2.81 Å) [cuboctahedron]", "Zn1": "8 Pt (4 at 2.60 and 4 at 2.65 Å) and 4 Zn at 2.91 Å [cuboctahedron]", "Zn2": "8 Pt (2 at 2.67, 2 at 2.73 and 4 at 2.77 Å), 2 Au at 2.78 Å and 2 Zn at 2.86 Å [cuboctahedron]", "Zn3": "8 Pt (4 at 2.64, 2 at 2.65 and 2 at 2.67 Å) and 4 Zn (2 at 2.86 and 2 at 2.91 Å) [cuboctahedron]"}, "lowest_mixture_of_other_formulas": [{"formula": "PtZn", "space_group": "P4/mmm", "share_of_atoms": 0.75, "formation_energy_eV_per_atom": -0.632, "structure_is_from": "the Materials Project"}, {"formula": "Pt3Zn", "space_group": "Pm-3m", "share_of_atoms": 0.167, "formation_energy_eV_per_atom": -0.364, "structure_is_from": "the Materials Project"}, {"formula": "Au", "share_of_atoms": 0.083}], "energy_above_that_mixture_meV_per_atom": 11}, "structure": {"cell": {"a": 4.05, "b": 7.166, "c": 12.029}, "sites": [["Pt", "4g", 0, 0.2716, 0], ["Pt", "8l", 0, 0.2359, 0.3301], ["Au", "2b", 0, 0.5, 0.5], ["Zn", "2c", 0.5, 0.5, 0], ["Zn", "4i", 0, 0, 0.1588], ["Zn", "4j", 0.5, 0, 0.3265]], "relaxed_in": "r²SCAN", "before_relaxation": {"source": "a calculated one from the Alexandria database", "space_group": "Immm", "cell": {"a": 4.114, "b": 7.242, "c": 12.1}, "sites": [["Pt", "4g", 0, 0.2714, 0], ["Pt", "8l", 0, 0.2354, 0.3299], ["Au", "2b", 0, 0.5, 0.5], ["Zn", "2c", 0.5, 0.5, 0], ["Zn", "4i", 0, 0, 0.1581], ["Zn", "4j", 0.5, 0, 0.3264]]}}, "notes_on_the_results": {"notes": ["The relaxed crystal is itself among the listed phases, one from Alexandria.", "No lower state came from starting with parallel spins."]}, "run_times": {"relaxation_and_ground_state": ["The learned potential PET-MAD, first guess at the structure, which DFT may not use (12 atoms): 14 s on 4 vCPUs (Intel Xeon).", "Our DFT code, r²SCAN single point, 2 runs (12 atoms, spin-polarised): 16 s (48 k-points) and 27 s (192 k-points, light settings) on 4 vCPUs (Intel Xeon).", "Our DFT code, r²SCAN single point (12 atoms, 192 k-points, spin-polarised, light settings): 3 s on one H100 GPU.", "Our DFT code, r²SCAN single point, 2 runs (12 atoms): 7 s (192 k-points, light settings) and 22 s (480 k-points) on 16 vCPUs.", "Our DFT code, r²SCAN relaxation (12 atoms, 243 k-points, 5 steps): 17 s on 4 vCPUs (AMD EPYC 9R45).", "Our DFT code, r²SCAN relaxation (12 atoms, 480 k-points, 4 steps): 10 s on 16 vCPUs (AMD EPYC).", "Our DFT code, r²SCAN single point with band energies (12 atoms, 240 k-points, bands at 192 k-points): 3 s on one H100 GPU.", "Our DFT code, r²SCAN single point with density of states (12 atoms, 135 k-points, 1,080-point k-mesh for the density of states): 41 s on 4 vCPUs (Intel Xeon 6975P-C).", "Our DFT code, r²SCAN+SOC single point with density of states (12 atoms, 135 k-points, 1,080-point k-mesh for the density of states): 47 s on 16 vCPUs (AMD EPYC).", "Together these used 31 vCPU-minutes and 5 s of an H100."]}}